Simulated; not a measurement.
{"series": "Selective deposition: a molecule's loss from a layer of SiMe₃(NMe₂) [(dimethylamino)trimethylsilane] on wurtzite CoO(0001) with 5.7 bridging OH per nm² (a model of cobalt's native oxide), by each co-reactant", "what_changes": "the co-reactant", "about": "These values are gathered from the members' own records, and the series may have further members that aren't given here. A pair of members is compared in the methods that have both. The methods disagree on it if two put it in opposite orders, each by more than any stated margin, and it's otherwise too close to tell if one is within that margin. Signs are counted likewise. A percentage is null where the mean size is within the margin. Agreement between methods doesn't show that they're right.", "quantities": [{"quantity": "the energy of the fastest reaction's top, from the reactants, in eV", "methods_and_checks": ["Each member is the first loss from one small, full layer, of a molecule from its better-held half (or of the nearest pairs, for a disulfide). A molecule's going back as it came is left out of the losses by heat. Which sorts were searched depends on what lies near those molecules, such as a proton of the face's, so a difference between members may be their packings' doing. A lower path, or another reaction altogether, may exist. Plane-wave PAW DFT on slabs in the DFT code. Learned potentials proposed the structures, r²SCAN+rVV10 converged them, and any other method is a single point on those. Energies have no zero-point terms. The fastest of the searched reactions is taken for each member, by transition-state theory at 250 °C and 10 Pa, so its sort can change along the series. No rate can exceed the gas's collisions with a site. A star marks what is bound to the surface, and an amorphous face is one small patch, whose sites may not be typical. A product can fall back until its by-product leaves, or until a further step uses it up, which is assumed to take a second. An H atom that splits off an arriving molecule on a metal is assumed not to return. This method's transition states missed our check against measurements: r²SCAN+rVV10 put 18 of 19, mostly of small molecules on silicon and metals, lower against the gas than experiments do, and was off by 0.38 eV on average (76% of their mean size, or 3.7 decades in a rate at 250 °C), and rev-vdW-DF2 by 0.30 eV (59%). A second check judged r²SCAN+rVV10's mean errors by pass marks that we fixed beforehand. Its measurements are mostly of small molecules, and its desorptions mostly of weakly bound ones, near 200 K. The 55 free-energy barriers to desorption from metals were 22% off, mostly too high, which passes, but is no better than guessing one value for all (rev-vdW-DF2 was 30% off, mostly too low, and misses). Without Au and Ag r²SCAN+rVV10's error is 32%, which would miss. The 31 on bare oxides and graphite were 18% off, which passes (rev-vdW-DF2 was 29% off, and misses). The 20 prefactors of desorption were 1.5 decades off, mostly too high, which only just passes, but is no better than guessing one value for all. The 16 free-energy barriers to a first reaction on metals were 26% off, mostly too low, which misses (rev-vdW-DF2 was 26% off, mostly too low, and misses). The 14 free-energy barriers to a layer's decomposition on metals were 51% off, mostly too high, which misses, and is no better than guessing one value for all (rev-vdW-DF2 was 50% off, and misses). The worst was four times too high, in a perfect layer that left its fragments no free site, and 3 more layers gave no value. The 10 chances that a precursor reacts at a collision were 4.2 decades off, too high in 8, which misses, and is no better than guessing one value for all (rev-vdW-DF2 was 4.0 decades off, too high in 8, and misses). About half of those references are our estimates from the dose that saturates a face, whereas the calculation is for its best site. The 12 chances that H₂ or CH₄ reacts at a collision with a metal were 1.6 decades off, too high in 12, which passes (rev-vdW-DF2 was 1.0 decades off, too high in 10, and passes). The 43 full layers' densities were 27% off, which misses. On metals the outcome was right for 42 of 43 molecules that react on heating, and 18 of 27 that leave whole, which misses. Another 5 of its slowest cases hadn't ended. No rate was checked for a precursor of Mo, Ru or Hf, on a native oxide, or for any precursor on a layer. These are calculated steps on ideal slabs, and no forecast of whether or where a film grows, even where the methods agree. A rule that we built on such steps called 22 of 50 published cases of selective deposition rightly (44%), where always saying “no selectivity” gets 25. On the cobalt oxide, rev-vdW-DF2 and optB88-vdW nearly close the slab's gap (to 0.1 and 0.2 eV, against 0.9 in r²SCAN+rVV10 and 2.6 in HSE06-D3(BJ)), so their values there deserve less trust. For two layers' loss by heat they put the products 0.4 to 1.1 eV (18 to 36%) below r²SCAN+rVV10's, where HSE06-D3(BJ) put them 0.3 eV above."], "members": [{"member": "H₂ [hydrogen]", "note": "C₃H₉OSi* + H₂ → C₃H₁₀OSi + H*. In r²SCAN+rVV10 its products lie 0.96 eV above that top, which can matter more to its rate.", "r²SCAN+rVV10": 0.71, "rev-vdW-DF2": 0.55, "optB88-vdW": 0.63, "HSE06-D3(BJ)": 0.75}, {"member": "H₂O [water]", "note": "C₃H₉OSi* + H₂O → C₃H₁₀OSi + OH*. A stretch of its way has no located saddle, and a higher one may lie there. Its saddle is very loose, or another motion's. In r²SCAN+rVV10 its products lie 0.70 eV above that top, which can matter more to its rate. The face has rearranged under the bound molecule, in that 2 of its Co–O bonds parted. The binding includes that, and no barrier to it was searched for. ", "r²SCAN+rVV10": 0.16, "rev-vdW-DF2": 0.29, "optB88-vdW": 0.26, "HSE06-D3(BJ)": 0.28}], "agreement": {"margin": 0.03, "all methods": {"on_each_member's_sign": {"agree": 2, "disagree": 0}, "on_each_pair's_order": {"agree": 1, "disagree": 0}}, "rev-vdW-DF2 against r²SCAN+rVV10": {"on_each_member's_sign": {"agree": 2, "disagree": 0}, "on_each_pair's_order": {"agree": 1, "disagree": 0}, "mean_difference": -0.015, "mean_absolute_difference_as_percent_of_the_mean_size": 33.3, "mean_absolute_difference_in_changes_between_members_as_percent_of_their_mean_size": 52.7}, "optB88-vdW against r²SCAN+rVV10": {"on_each_member's_sign": {"agree": 2, "disagree": 0}, "on_each_pair's_order": {"agree": 1, "disagree": 0}, "mean_difference": 0.01, "mean_absolute_difference_as_percent_of_the_mean_size": 20.7, "mean_absolute_difference_in_changes_between_members_as_percent_of_their_mean_size": 32.7}, "HSE06-D3(BJ) against r²SCAN+rVV10": {"on_each_member's_sign": {"agree": 2, "disagree": 0}, "on_each_pair's_order": {"agree": 1, "disagree": 0}, "mean_difference": 0.08, "mean_absolute_difference_as_percent_of_the_mean_size": 18.4, "mean_absolute_difference_in_changes_between_members_as_percent_of_their_mean_size": 14.5}}}, {"quantity": "the fastest reaction's effective free-energy barrier G at 250 °C and 10 Pa, in eV, such that its rate for a site is (kT/h) exp(−G/kT)", "methods_and_checks": ["Each member is the first loss from one small, full layer, of a molecule from its better-held half (or of the nearest pairs, for a disulfide). A molecule's going back as it came is left out of the losses by heat. Which sorts were searched depends on what lies near those molecules, such as a proton of the face's, so a difference between members may be their packings' doing. A lower path, or another reaction altogether, may exist. Plane-wave PAW DFT on slabs in the DFT code. Learned potentials proposed the structures, r²SCAN+rVV10 converged them, and any other method is a single point on those. Energies have no zero-point terms. The fastest of the searched reactions is taken for each member, by transition-state theory at 250 °C and 10 Pa, so its sort can change along the series. No rate can exceed the gas's collisions with a site. A star marks what is bound to the surface, and an amorphous face is one small patch, whose sites may not be typical. A product can fall back until its by-product leaves, or until a further step uses it up, which is assumed to take a second. An H atom that splits off an arriving molecule on a metal is assumed not to return. This method's transition states missed our check against measurements: r²SCAN+rVV10 put 18 of 19, mostly of small molecules on silicon and metals, lower against the gas than experiments do, and was off by 0.38 eV on average (76% of their mean size, or 3.7 decades in a rate at 250 °C), and rev-vdW-DF2 by 0.30 eV (59%). A second check judged r²SCAN+rVV10's mean errors by pass marks that we fixed beforehand. Its measurements are mostly of small molecules, and its desorptions mostly of weakly bound ones, near 200 K. The 55 free-energy barriers to desorption from metals were 22% off, mostly too high, which passes, but is no better than guessing one value for all (rev-vdW-DF2 was 30% off, mostly too low, and misses). Without Au and Ag r²SCAN+rVV10's error is 32%, which would miss. The 31 on bare oxides and graphite were 18% off, which passes (rev-vdW-DF2 was 29% off, and misses). The 20 prefactors of desorption were 1.5 decades off, mostly too high, which only just passes, but is no better than guessing one value for all. The 16 free-energy barriers to a first reaction on metals were 26% off, mostly too low, which misses (rev-vdW-DF2 was 26% off, mostly too low, and misses). The 14 free-energy barriers to a layer's decomposition on metals were 51% off, mostly too high, which misses, and is no better than guessing one value for all (rev-vdW-DF2 was 50% off, and misses). The worst was four times too high, in a perfect layer that left its fragments no free site, and 3 more layers gave no value. The 10 chances that a precursor reacts at a collision were 4.2 decades off, too high in 8, which misses, and is no better than guessing one value for all (rev-vdW-DF2 was 4.0 decades off, too high in 8, and misses). About half of those references are our estimates from the dose that saturates a face, whereas the calculation is for its best site. The 12 chances that H₂ or CH₄ reacts at a collision with a metal were 1.6 decades off, too high in 12, which passes (rev-vdW-DF2 was 1.0 decades off, too high in 10, and passes). The 43 full layers' densities were 27% off, which misses. On metals the outcome was right for 42 of 43 molecules that react on heating, and 18 of 27 that leave whole, which misses. Another 5 of its slowest cases hadn't ended. No rate was checked for a precursor of Mo, Ru or Hf, on a native oxide, or for any precursor on a layer. These are calculated steps on ideal slabs, and no forecast of whether or where a film grows, even where the methods agree. A rule that we built on such steps called 22 of 50 published cases of selective deposition rightly (44%), where always saying “no selectivity” gets 25. On the cobalt oxide, rev-vdW-DF2 and optB88-vdW nearly close the slab's gap (to 0.1 and 0.2 eV, against 0.9 in r²SCAN+rVV10 and 2.6 in HSE06-D3(BJ)), so their values there deserve less trust. For two layers' loss by heat they put the products 0.4 to 1.1 eV (18 to 36%) below r²SCAN+rVV10's, where HSE06-D3(BJ) put them 0.3 eV above."], "members": [{"member": "H₂ [hydrogen]", "note": "C₃H₉OSi* + H₂ → C₃H₁₀OSi + H*. In r²SCAN+rVV10 its products lie 0.96 eV above that top, which can matter more to its rate. In r²SCAN+rVV10 that rate is 10^-7.7 s⁻¹.", "r²SCAN+rVV10": 2.15, "rev-vdW-DF2": 1.74, "optB88-vdW": 2.07, "HSE06-D3(BJ)": 2.2}, {"member": "H₂O [water]", "note": "C₃H₉OSi* + H₂O → C₃H₁₀OSi + OH*. A stretch of its way has no located saddle, and a higher one may lie there. Its saddle is very loose, or another motion's. In r²SCAN+rVV10 its products lie 0.70 eV above that top, which can matter more to its rate. In r²SCAN+rVV10 that rate is 10^-2.1 s⁻¹. The face has rearranged under the bound molecule, in that 2 of its Co–O bonds parted. The binding includes that, and no barrier to it was searched for. ", "r²SCAN+rVV10": 1.58, "rev-vdW-DF2": 1.7, "optB88-vdW": 1.67, "HSE06-D3(BJ)": 1.7}], "agreement": {"margin": 0.05, "all methods": {"on_each_member's_sign": {"agree": 2, "disagree": 0}, "on_each_pair's_order": {"agree": 0, "disagree": 0, "too_close_to_tell": 1}}, "rev-vdW-DF2 against r²SCAN+rVV10": {"on_each_member's_sign": {"agree": 2, "disagree": 0}, "on_each_pair's_order": {"agree": 0, "disagree": 0, "too_close_to_tell": 1}, "mean_difference": -0.145, "mean_absolute_difference_as_percent_of_the_mean_size": 14.2, "mean_absolute_difference_in_changes_between_members_as_percent_of_their_mean_size": 93.0}, "optB88-vdW against r²SCAN+rVV10": {"on_each_member's_sign": {"agree": 2, "disagree": 0}, "on_each_pair's_order": {"agree": 1, "disagree": 0}, "mean_difference": 0.005, "mean_absolute_difference_as_percent_of_the_mean_size": 4.6, "mean_absolute_difference_in_changes_between_members_as_percent_of_their_mean_size": 29.8}, "HSE06-D3(BJ) against r²SCAN+rVV10": {"on_each_member's_sign": {"agree": 2, "disagree": 0}, "on_each_pair's_order": {"agree": 1, "disagree": 0}, "mean_difference": 0.085, "mean_absolute_difference_as_percent_of_the_mean_size": 4.6, "mean_absolute_difference_in_changes_between_members_as_percent_of_their_mean_size": 12.3}}}]}